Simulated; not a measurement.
{"formula": "Y2Sc2Sn2O", "space_group": "I4/mmm", "property": "magnetic ground state among collinear orders", "method": {"name": "r²SCAN", "program": "dft", "known_error": "On metals with no moment on V to Ni or in an f shell in our tests, it told rightly whether a magnet has a net moment or is an antiferromagnet in 4 of 7, gave moments to 7 of 18 that have no magnetic order, and made weak magnets' moments several times too large. Its competing phases and elements may have used any of our builds. Put on one zero, their energies agreed within 0.13 meV per atom in nine of ten, but about one magnetic run in fifty ended in another state."}, "notes": ["The moments are spins alone, and a site's is that within a sphere whose radius is about 0.4 of its atom's shortest bond.", "The values with spin–orbit coupling rest on a further run, with no atom moved and the spins started along c. All the others leave it out.", "The polarisation is averaged over about 0.1 eV."], "caution": "Some of these results are doubtful; see the notes after them.", "values": {"magnetic_order": "ferromagnetic", "kind_of_order_is_decided_in_this_method": true, "net_moment_μB_per_formula_unit": 1.59, "magnetisation_T": 0.12, "site_moments_μB": {"Y": 0.16, "Sc": 0.16, "Sn": -0.04}, "spin_polarisation_at_fermi_level_percent": 11, "with_spin_orbit": {"sizes_of_spin_moments_μB": {"Y": 0.17, "Sc": 0.17}, "net_spin_moment_μB_per_formula_unit": 1.67}, "without_it_on_the_same_k_points": {"sizes_of_spin_moments_μB": {"Y": 0.17, "Sc": 0.17}, "net_spin_moment_μB_per_formula_unit": 1.67}, "list_of_orders": [{"order": "parallel spins (0.1 μB on Y)", "energy_meV_per_magnetic_atom": 0}, {"order": "another order (0.2 μB on only half of the Y and 0.1 μB on Sc)", "energy_meV_per_magnetic_atom": 8.2}, {"order": "no moments", "energy_meV_per_magnetic_atom": 21}]}, "structure": {"cell": {"a": 4.368, "c": 16.248}, "sites": [["Y", "4e", 0, 0, 0.171], ["Sc", "4c", 0, 0.5, 0], ["Sn", "4e", 0, 0, 0.367], ["O", "2a", 0, 0, 0]], "relaxed_in": "r²SCAN", "starting_structure": "a calculated one from the Alexandria database"}, "ground_state": {"method": "r²SCAN", "program": "dft", "energy_above_hull_meV_per_atom": 8}, "notes_on_the_results": {"notes": ["By their coarse meshes of k-points, the list's energies can be several meV off.", "The pairs that O bridges at over 140° are Sc–O–Sc at 4.37 Å (180°); and Y–O–Y at 5.56 Å (180°). DFT often gives a metal weak moments that the real one lacks, so this one's may not be real.", "This is the lowest state found from nine collinear starts. The list's distances and energies, per Y or Sc atom, are from rougher runs with fewer k-points, on the structure relaxed from parallel spins. With the two compared states relaxed and with the full k-points, the best other state lies 7.6 meV per Y or Sc atom higher."]}}